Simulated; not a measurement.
{"formula": "CuC2NH2Br", "space_group": "P-1", "property": "band gap under pressure", "method": {"name": "r²SCAN+rVV10, from cells of slightly less and more volume with the shape and atoms relaxed, at 0 K", "program": "dft", "known_error": "In our tests of r²SCAN on nine mostly stiff crystals without moments, the gap's dE/d ln V was on average 1.0 eV from the measured one and its dE/dP 7 meV per GPa, though a soft crystal's error per GPa can be many times that."}, "notes": ["Its molecules, chains or layers are only weakly bound to one another, so the modulus, and any slope per GPa, is rough.", "The remaining notes are on the crystal's structure and ground state.", "r²SCAN binds monovalent Cu in halides too weakly against divalent Cu and the metal, by 0.3 to 0.5 eV for each Cu atom in our tests against measurement. So it makes the real CuCl, CuBr and CuI unstable, and halides with less Cu too stable.", "r²SCAN+rVV10 puts Cu's and Ag's filled d levels too high, so such a compound's gap is typically 0.6 to 1.1 eV too narrow, and can close."], "caution": "Some of these results are doubtful; see the notes after them.", "structure": {"cell": {"a": 3.772, "b": 6.897, "c": 7.734, "alpha": 109.03, "beta": 99.26, "gamma": 95.76}, "sites": [["Cu", "2i", 0.1986, 0.443, 0.3728], ["C", "2i", 0.1148, 0.8262, 0.0098], ["C", "2i", 0.1887, 0.0068, 0.1643], ["N", "2i", 0.0746, 0.1826, 0.1561], ["H", "2i", 0.2102, 0.6857, 0.0181], ["H", "2i", 0.3403, 0.0117, 0.2976], ["Br", "2i", 0.2698, 0.3325, 0.6508]], "relaxed_in": "r²SCAN+rVV10", "starting_structure": "a measured one from the Crystallography Open Database"}, "values": {"gap_slope_with_pressure_meV_per_GPa": 5.4, "gap_slope_with_log_volume_eV": -0.1, "least_direct_gap_slope_with_log_volume_eV": -1.06, "hydrostatic_bulk_modulus_GPa": 18.1}, "ground_state": {"method": "r²SCAN+rVV10", "program": "dft", "energy_above_hull_meV_per_atom": 209, "band_gap_eV": 1.03, "magnetic_order": "none"}, "notes_on_the_results": {"notes": ["With 2% less and more volume (steps of 0.02 in ln V), and the shape and atoms relaxed, the pressure changes by +0.39 and −0.33 GPa, which is a bulk modulus of 18.1 GPa. Each 1% of volume changes a by 0.23%, b by 0.66% and c by 0.21%, and the angles too.", "The r²SCAN+rVV10 gap changes by +2 meV when squeezed and by −2 meV when stretched, so dE/d ln V is −0.10 eV and dE/dP is 5.4 meV per GPa.", "The least direct gap changes by +21 meV when squeezed and by −21 meV when stretched, so its dE/d ln V is −1.06 eV and its dE/dP is 58.5 meV per GPa.", "A slope of under 1 eV in the volume is within the method's error, so even its sign is unsure."]}, "run_times": {"this_property": ["r²SCAN+rVV10 relaxation in a fixed cell, 11 runs (14 atoms, 240 k-points): from 14 s (2 steps) to 30 s (5 steps) on 16 vCPUs (AMD EPYC), summing to 3.9 min.", "r²SCAN+rVV10 single point with band energies, 3 runs (14 atoms, 54 k-points, bands at 82 k-points): 7 to 8 s each on 16 vCPUs (AMD EPYC), summing to 23 s.", "Together these used 69 vCPU-minutes."]}}